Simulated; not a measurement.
{"formula": "RbMg2In2Cl7", "space_group": "C2/m", "property": "Bader charges", "method": {"name": "r²SCAN+rVV10, with Bader's analysis of the density", "program": "our DFT code", "known_error": "In our tests on over 100 crystals, our DFT code's and VASP's mean charges of an element differed by 0.01 e in the median, and by about 0.3 e at most, in perchlorates, where our DFT code's match a calculation with all the electrons."}, "notes": ["A Bader charge is not an oxidation state: in a salt it's usually smaller, and in an alloy it also counts how the atoms share the space.", "Our own script averages the atoms' charges, and gives any maximum of the density on a bond between two like atoms of a non-metal or metalloid to those atoms.", "The remaining notes are on the crystal's structure and ground state.", "The gap of a halide in r²SCAN+rVV10 is typically 25 to 35% too narrow, by our tests."], "structure": {"cell": {"a": 7.014, "b": 6.988, "c": 13.034, "beta": 100.67}, "sites": [["Rb", "2a", 0, 0, 0], ["Mg", "4i", 0.4299, 0, 0.8033], ["In", "4i", 0.1838, 0, 0.3731], ["Cl", "2b", 0, 0.5, 0], ["Cl", "4i", 0.381, 0, 0.6119], ["Cl", "8j", 0.1864, 0.252, 0.8077]], "relaxed_in": "r²SCAN+rVV10", "starting_structure": "a calculated one from the Alexandria database"}, "values": {"mean_charges_e": {"Rb": 0.88, "Mg": 1.74, "In": 0.81, "Cl": -0.85}, "mean_basin_volumes_Å3": {"Rb": 26.3, "Mg": 5.4, "In": 32.6, "Cl": 30.2}}, "ground_state": {"method": "r²SCAN+rVV10", "program": "our DFT code", "energy_above_hull_meV_per_atom": 26, "magnetic_order": "none"}, "run_times": {"this_property": ["Our DFT code, r²SCAN+rVV10 single point with Bader charges (12 atoms, 147 k-points): 14 s on 16 vCPUs (Intel Xeon)."]}}